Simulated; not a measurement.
{"formula": "Rb2MnP4O12", "space_group": "P2_1/c", "property": "Bader charges", "method": {"name": "r²SCAN+U (U = 1.7 eV on Mn), with Bader's analysis of the density", "program": "our DFT code", "known_error": "In our tests on over 100 crystals, our DFT code's and VASP's mean charges of an element differed by 0.01 e in the median, and by about 0.3 e at most, in perchlorates, where our DFT code's match a calculation with all the electrons."}, "notes": ["Sites are numbered by element in the order of the structure's list, and are given only where an element's atoms differ by 0.05 e or more.", "A Bader charge is not an oxidation state: in a salt it's usually smaller, and in an alloy it also counts how the atoms share the space.", "Our own script averages the atoms' charges, and gives any maximum of the density on a bond between two like atoms of a non-metal or metalloid to those atoms.", "The remaining notes are on the crystal's structure and ground state.", "In our tests on oxides of divalent Mn or Ni, the gap in r²SCAN with a U was mostly too narrow, by up to 1.8 eV.", "r²SCAN+U can choose the wrong magnetic order, or give one to a crystal that really has none."], "caution": "The crystal's structure or ground state is in some doubt; see the notes after the results.", "structure": {"cell": {"a": 7.83, "b": 13.077, "c": 12.321, "beta": 116.11}, "sites": [["Rb", "4e", 0.0614, 0.118, 0.1364], ["Rb", "4e", 0.4335, 0.1366, 0.8393], ["Mn", "4e", 0.244, 0.1498, 0.483], ["P", "4e", 0.0799, 0.5899, 0.9125], ["P", "4e", 0.117, 0.6858, 0.7039], ["P", "4e", 0.4271, 0.6679, 0.3393], ["P", "4e", 0.4462, 0.5676, 0.1283], ["O", "4e", 0.0572, 0.2487, 0.3389], ["O", "4e", 0.0708, 0.0207, 0.382], ["O", "4e", 0.0964, 0.1436, 0.6002], ["O", "4e", 0.1231, 0.5993, 0.6283], ["O", "4e", 0.1709, 0.6523, 0.84], ["O", "4e", 0.2381, 0.6117, 0.0466], ["O", "4e", 0.3027, 0.7455, 0.2326], ["O", "4e", 0.3245, 0.6257, 0.4051], ["O", "4e", 0.382, 0.2163, 0.091], ["O", "4e", 0.4098, 0.1402, 0.3764], ["O", "4e", 0.4551, 0.0435, 0.606], ["O", "4e", 0.4528, 0.5755, 0.2603]], "relaxed_in": "r²SCAN+U (U = 1.7 eV on Mn)", "starting_structure": "a calculated one from the Materials Project"}, "values": {"mean_charges_e": {"Rb": 0.91, "Mn": 1.64, "P": 3.87, "O": -1.58}, "charges_of_unlike_sites_e": {"O1": -1.56, "O2": -1.56, "O3": -1.56, "O4": -1.56, "O5": -1.62, "O6": -1.61, "O7": -1.61, "O8": -1.56, "O9": -1.56, "O10": -1.56, "O11": -1.55, "O12": -1.61}, "mean_basin_volumes_Å3": {"Rb": 26.5, "Mn": 10.2, "P": 2.9, "O": 16.7}}, "ground_state": {"method": "r²SCAN+U", "program": "our DFT code", "energy_above_hull_meV_per_atom": 0, "magnetic_order": "antiferromagnetic", "kind_of_order_is_decided_in_this_method": false}, "notes_on_the_results": {"notes": ["The basins leave out 3% of the cell, where the density is under 0.001 electrons per bohr³.", "The remaining notes are on the crystal's structure and ground state.", "The magnetic order is undecided, since the lowest states are too close to rank with confidence.", "The gap depends on the order: in r²SCAN+U and on the same k-points, another state, with a net moment of 2.5 μB per formula unit, has a gap that is 0.08 eV narrower."]}, "run_times": {"this_property": ["Our DFT code, r²SCAN+U single point with Bader charges (76 atoms, 45 k-points, spin-polarised): 7.6 min on 16 vCPUs (AMD EPYC)."]}}